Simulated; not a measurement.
{"formula": "Ca2TiRuO6", "space_group": "P2_1/c", "property": "Mössbauer parameters", "of": {"nucleus": "99Ru"}, "method": {"name": "r²SCAN", "program": "dft", "known_error": "In our tests its isomer shifts missed 11 measured ones by 0.06 mm/s on average, of a range of 1.9."}, "notes": ["The parameters are for atoms at rest. Velocities are for the γ ray of 89.4 keV. The coupling is eQVzz, for the excited level's tabulated quadrupole moment Q of +231 mb (Stone, IAEA, INDC(NDS)-0833, 2021).", "The hyperfine field rests on the calculated magnetic order, leaves out its orbital and dipolar parts, which can be as large, and isn't given as a value. In our tests on two oxides, with parallel spins, it was 0.9 and 2.9 times the measured one.", "The isomer shift is against Ru metal, from the density at the nucleus by a straight line that is fitted to the measured shifts of 11 sites. Four of those are complex ions, which we calculated in salts of our own choice. We haven't compared this nucleus's calculated couplings with measured ones.", "The gradients are those of the magnetic state, whose order, uneven filling of the orbitals or slight distortion can give a site a gradient or an asymmetry that the structure's symmetry forbids.", "The gradient at Ru depends on how its open d shell is filled, which spin–orbit coupling, left out here, can change. In our tests on four salts of Fe with nearly degenerate d orbitals, the splittings were mostly 1.6 to 3 times too large.", "The remaining notes are on the crystal's structure and ground state.", "Without a U, r²SCAN can turn an insulating oxide or halide with moments into a metal.", "r²SCAN can give a metal moments that are too large, or that the real one lacks, and can choose the wrong order."], "caution": "Some of these results are doubtful; see the notes after them.", "structure": {"cell": {"a": 5.37, "b": 5.474, "c": 9.335, "beta": 125}, "sites": [["Ca", "4e", 0.2607, 0.048, 0.7505], ["Ti", "2a", 0, 0, 0], ["Ru", "2d", 0.5, 0, 0.5], ["O", "4e", 0.1682, 0.0189, 0.2482], ["O", "4e", 0.2454, 0.7095, 0.0419], ["O", "4e", 0.3348, 0.206, 0.0416]], "relaxed_in": "r²SCAN", "starting_structure": "a calculated one from the Materials Project"}, "values": {"sites": {"Ru": {"isomer_shift_mm_per_s": -0.23, "quadrupole_coupling_mm_per_s": -0.2, "Vzz_1e21_V_per_m2": -2.58, "asymmetry": 0.26, "Vzz_axis": "at 49° to its shortest bond (to O)", "contact_hyperfine_field_T": null}}}, "ground_state": {"method": "r²SCAN", "program": "dft", "energy_above_hull_meV_per_atom": 5, "magnetic_order": "ferromagnetic"}, "notes_on_the_results": {"notes": ["At Ru, a coarser mesh of k-points changes the quadrupole coupling by 0.05 mm/s.", "At Ru the calculation gives a contact hyperfine field of −32.0 T, counted as positive along the crystal's net spin moment.", "By Löwdin's projections, Ru's d orbitals hold 6.20 electrons, and dxy + dx²−y² − (dxz + dyz)/2 − dz² is −0.09, with z along the axis of Vzz. These counts move charge from anions to cations, so they compare only between sites with like neighbours, and to about 0.03 electron. A positive imbalance makes Vzz more positive, but uneven p orbitals, which aren't counted, often outweigh it.", "The remaining notes are on the crystal's structure and ground state.", "The gap depends on the magnetic order: on the k-points of the final runs in r²SCAN, an order with opposed spins at +18.8 meV per Ru has a gap of about 0.4 eV, where the given order has none.", "The ground state leaves out spin–orbit coupling, which is strong on Ru, and can change or remove the moments, and with them the order and any gap."]}, "run_times": {"this_property": ["r²SCAN single point with electric field gradients, 2 runs (20 atoms, spin-polarised): 50 s (392 k-points) and 94 s (840 k-points) on 16 vCPUs (AMD EPYC).", "r²SCAN single point (20 atoms, 392 k-points, spin-polarised): 67 s on 16 vCPUs (AMD EPYC).", "Together these used 56 vCPU-minutes."]}}